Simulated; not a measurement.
{"formula": "EuCd2Sb2", "space_group": "P-3m1", "property": "Mössbauer parameters", "of": {"nucleus": "121Sb"}, "method": {"name": "r²SCAN+rVV10", "program": "dft", "known_error": "In our tests its isomer shifts missed 16 measured ones by 0.5 mm/s on average, and its quadrupole couplings missed 83 measured ones of various elements, three of them Sb's, by 10% in the median."}, "notes": ["The parameters are for atoms at rest. Velocities are for the γ ray of 37.13 keV. The coupling is eQVzz, for the ground level's tabulated quadrupole moment Q of −543 mb (Stone, IAEA, INDC(NDS)-0833, 2021).", "The hyperfine field rests on the calculated magnetic order, leaves out its orbital and dipolar parts, and isn't given as a value. At Sb in Pd₂MnSb it was 15% too large (Phys. Rev. C 13, OSTI 7362589).", "The isomer shift is against InSb, from the density at the nucleus by a straight line that is fitted to the measured shifts of 16 sites. In our tests that line put InSb itself at +0.47 mm/s, and not at zero. How well it ranks similar crystals hasn't been tested.", "Spin–orbit coupling is left out, which can move the gradients at and beside Eu and Sb. In our tests it moved some heavy elements' by next to nothing, and Bi's in Bi₂Se₃ by over half.", "The gradients are those of the magnetic state, whose order, uneven filling of the orbitals or slight distortion can give a site a gradient or an asymmetry that the structure's symmetry forbids.", "The remaining notes are on the crystal's structure and ground state.", "r²SCAN can make the volume of a compound of divalent Eu 5% too small."], "caution": "The crystal's structure or ground state is in some doubt; see the notes after the results.", "values": {"sites": {"Sb": {"isomer_shift_mm_per_s": 0.93, "quadrupole_coupling_mm_per_s": 0.86, "Vzz_1e21_V_per_m2": -1.96, "asymmetry": 0, "Vzz_axis": "along c (towards a neighbouring Cd)", "contact_hyperfine_field_T": null}}}, "structure": {"cell": {"a": 4.712, "c": 7.613}, "sites": [["Eu", "1a", 0, 0, 0], ["Cd", "2d", "1/3", "2/3", 0.3659], ["Sb", "2d", "1/3", "2/3", 0.756]], "relaxed_in": "r²SCAN+rVV10", "starting_structure": "a calculated one from the Materials Project"}, "ground_state": {"method": "r²SCAN+rVV10", "program": "dft", "energy_above_hull_meV_per_atom": 0, "magnetic_order": "ferromagnetic", "kind_of_order_is_decided_in_this_method": false}, "notes_on_the_results": {"notes": ["At Sb the calculation gives a contact hyperfine field of −11.6 T, counted as positive along the crystal's net spin moment.", "By Löwdin's projections, Sb's valence shell holds 1.65 s and 4.35 p electrons, of which the p orbital along the axis of Vzz holds 1.47 electrons, and the two across it 1.44 each on average. These counts move charge from anions to cations, so they compare only between sites with like neighbours, and to about 0.03 electron. In our tests an imbalance of under 0.2 electron followed the gradient poorly. In a few test crystals an s electron was worth about −19 mm/s of shift, and a p electron +1.", "The remaining notes are on the crystal's structure and ground state.", "The magnetic order is undecided, since the lowest states are too close to rank with confidence.", "r²SCAN puts europium's filled 4f states too high, which often closes a gap, and then makes its magnetic order unreliable. In that functional the crystal's electrons nearly fill whole bands, so the real one may well be a semiconductor.", "Spin–orbit coupling takes the ground state's density of states at the Fermi level from 0.07 to 0.10 per eV per atom.", "r²SCAN+rVV10 can choose the wrong magnetic order in a metal."]}, "run_times": {"this_property": ["r²SCAN+rVV10 single point with electric field gradients, 2 runs (5 atoms, spin-polarised): 37 s (1,728 k-points) and 61 s (3,179 k-points) on 16 vCPUs (AMD EPYC).", "r²SCAN+rVV10 single point (5 atoms, 864 k-points, spin-polarised): 22 s on 16 vCPUs (AMD EPYC).", "Together these used 32 vCPU-minutes."]}}